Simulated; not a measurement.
{"formula": "MgHfAu2", "space_group": "P4/mmm", "property": "relaxed structure and formation energy", "method": {"name": "r²SCAN", "program": "our DFT code", "known_error": "On alloys and other crystals with few anions or none in our tests, it missed measured formation enthalpies by 0.05 eV per atom and volumes by 1.5% on average. Its competing phases and elements may have used any of our builds. Put on one zero, their energies agreed within 0.13 meV per atom in nine of ten, but about one magnetic run in fifty ended in another state."}, "notes": ["A learned potential took the relaxation's first steps, and DFT finished it. No distortion of lower symmetry was looked for, except any that an order of spins or orbitals brings, so the crystal may be unstable against one.", "The values with spin–orbit coupling rest on a further run, with no atom moved and the spins started along c. All the others leave it out. In our tests on six compounds, our DFT code and VASP differed by 0.01 eV per atom on average in the coupling's effect on the formation energy.", "The hull is built from a list of measured and predicted phases of these elements, in the same method. Most of those were relaxed by a learned potential and then loosely by DFT, which in a few left the potential's cell as it was.", "In our tests the cohesive energies of 22 transition metals missed by 0.4 eV per atom on average, and a compound carries its elements' errors in proportion.", "The states at the Fermi level are averaged over about 0.1 eV.", "The formation energy is relative to hcp Mg, hcp Hf and fcc Au.", "r²SCAN can give a metal moments that are too large, or that the real one lacks, and can choose the wrong order."], "caution": "Some of these results are doubtful; see the notes after them.", "values": {"formation_energy_eV_per_atom": -0.545, "energy_above_hull_meV_per_atom": 52, "cohesive_energy_eV_per_atom": 4.27, "band_gap_eV": 0.0, "states_at_fermi_level_per_eV_per_atom": 0.48, "unenhanced_sommerfeld_coefficient_mJ_per_K2_per_mol_of_atoms": 1.13, "density_g_per_cm3": 13.45, "volume_Å3_per_atom": 18.42, "magnetic_order": "ferromagnetic", "kind_of_order_is_decided_in_this_method": false, "net_moment_μB_per_formula_unit": 0.59, "formation_energy_with_spin_orbit_eV_per_atom": -0.567, "band_gap_with_spin_orbit_eV": 0.0, "states_at_fermi_level_with_spin_orbit_per_eV_per_atom": 0.48, "dimensions_of_bonding": 3, "is_polar": false, "nearest_neighbours_Å": {"Mg–Au": 2.86, "Hf–Au": 2.92}, "neighbours": {"Mg": "8 Au at 2.86 Å and 4 Mg at 3.21 Å", "Hf": "8 Au at 2.92 Å and 4 Hf at 3.21 Å", "Au": "4 Mg at 2.86 Å, 4 Hf at 2.92 Å and 4 Au at 3.21 Å"}, "shortest_distances_of_other_pairs_Å": {"Mg–Hf": 3.58}, "lowest_mixture_of_other_formulas": [{"formula": "HfAu", "space_group": "P4/nmm", "share_of_atoms": 0.5, "formation_energy_eV_per_atom": -0.584, "structure_is_from": "the Materials Project"}, {"formula": "MgAu", "space_group": "Pm-3m", "share_of_atoms": 0.5, "formation_energy_eV_per_atom": -0.61, "structure_is_from": "the Materials Project"}], "energy_above_that_mixture_meV_per_atom": 52}, "structure": {"cell": {"a": 3.206, "c": 7.169}, "sites": [["Mg", "1a", 0, 0, 0], ["Hf", "1b", 0, 0, 0.5], ["Au", "2h", 0.5, 0.5, 0.2423]], "relaxed_in": "r²SCAN", "before_relaxation": {"source": "a calculated one from the Alexandria database", "space_group": "P4/mmm", "cell": {"a": 3.263, "c": 7.107}, "sites": [["Mg", "1a", 0, 0, 0], ["Hf", "1b", 0, 0, 0.5], ["Au", "2h", 0.5, 0.5, 0.2471]]}}, "notes_on_the_results": {"notes": ["Another structure of this formula, one from the Materials Project in space group Fm-3m, lies 50 meV per atom below the crystal. That structure has a formation energy of −0.595 eV per atom and 18.4 Å³ per atom, and is listed with 4 atoms in its primitive cell. On its own mesh of k-points, that structure's gap is zero in r²SCAN.", "The magnetic order is undecided, since the lowest states are too close to rank with confidence."]}, "run_times": {"relaxation_and_ground_state": ["The learned potential PET-MAD, first guess at the structure, which DFT may not use (4 atoms): 14 s on 4 vCPUs (AMD EPYC).", "Our DFT code, r²SCAN single point, 10 runs: from 5 s (4 atoms, 432 k-points, spin-polarised, light settings) to 40 s (16 atoms, 128 k-points, spin-polarised, light settings) on 4 vCPUs, summing to 2.1 min.", "Our DFT code, r²SCAN single point, 3 runs (spin-polarised): from 11 s (16 atoms, 108 k-points, light settings) to 55 s (16 atoms, 900 k-points) on 16 vCPUs (AMD EPYC), summing to 93 s.", "Our DFT code, r²SCAN relaxation (4 atoms, 512 k-points, spin-polarised, 6 steps): 25 s on 4 vCPUs (AMD EPYC).", "Our DFT code, r²SCAN relaxation, 2 runs (4 atoms, spin-polarised, 5 steps): 18 s (2,890 k-points) and 28 s (3,600 k-points) on 16 vCPUs (AMD EPYC).", "Our DFT code, r²SCAN single point (8 atoms, 216 k-points, spin-polarised, light settings): 23 s on 4 vCPUs (AMD EPYC).", "Our DFT code, r²SCAN single point with band energies (4 atoms, 3,600 k-points, bands at 270 k-points, spin-polarised): 18 s on 16 vCPUs (AMD EPYC).", "Our DFT code, r²SCAN single point with density of states (4 atoms, 2,000 k-points, spin-polarised): 32 s on 4 vCPUs (AMD EPYC).", "Our DFT code, r²SCAN+SOC single point with density of states (4 atoms, 2,000 k-points): 33 s on 16 vCPUs (AMD EPYC).", "Together these used 66 vCPU-minutes."]}}